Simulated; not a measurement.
{"property": "capture of carriers at a defect's level", "host": "Hf₀.₅Zr₀.₅O₂ in hafnia's polar orthorhombic form, with Hf and Zr in alternate (001) planes", "formula": "HfZrO4", "space_group": "Pc", "defect": "La on a site of Hf next to Mg on a site of Hf", "symbol": "La_Hf–Mg_Hf", "level": "(0/-1)", "series": ["Capture at the levels of La_Hf–Mg_Hf in Hf₀.₅Zr₀.₅O₂ in hafnia's polar orthorhombic form, with Hf and Zr in alternate (001) planes", "Capture at the (0/-1) level of La_Hf in Hf₀.₅Zr₀.₅O₂ in hafnia's polar orthorhombic form, with Hf and Zr in alternate (001) planes, alone and with a neighbouring defect", "Capture at the (0/-1) level of Mg_Hf in Hf₀.₅Zr₀.₅O₂ in hafnia's polar orthorhombic form, with Hf and Zr in alternate (001) planes, alone and with a neighbouring defect"], "method": "Every value is calculated by DFT, and not measured, in our plane-wave PAW DFT code. Each is under its method's name: the screened hybrid HSE06; DD-r²SCAN, which is r²SCAN with a share of 1/ε∞ = 0.205 of unscreened exact exchange; the middle-range hybrid HISS; or plain r²SCAN, whose gap is too narrow. The cell has 144 sites, on r²SCAN's lattice, with one mean-value k-point and smooth cutoffs centred on 510 eV (HSE06 and HISS) and 540 eV (DD-r²SCAN and r²SCAN). Each charge's start came from a search of many sites, shapes and spins in r²SCAN and HSE06, on an earlier build. HSE06 relaxed those starts. To find two states that a downhill path joins, one charge's structure is then given the other charge and relaxed. Each method relaxed both states at those spins, and followed each along the line through the minima, with closed shells kept unpolarised. Lower electronic states were searched for at both minima's structures, and not at the other points. The points take a looser SCF tolerance than the default, which moved a test's energy by under 0.2 meV. Where the carrier leaves its orbital on the defect, the difference of the two curves is extended as a straight line. Levels have Kumagai and Oba's correction (Phys. Rev. B 89, 195205), and count from that method's own band edges. The ions beyond the cell are added, as a second vibration that a point charge displaces, to the relaxation energies, Huang–Rhys factors, light, barriers and cross-sections. Cross-sections follow Alkauskas, Yan and Van de Walle (Phys. Rev. B 90, 075202), on each method's anharmonic curves. All take HSE06's electron–phonon coupling with the bands within 26 meV of the edge, uncorrected for the cell's charge, and a point charge's Sommerfeld factor at HSE06's harmonic mean mass. That analysis is by our own code. There is no spin–orbit coupling, dispersion term, vibrational entropy or narrowing of the gap by vibrations.", "lab_check": {"result": "This kind missed most of the marks that were set before it was compared with measurements. Only its levels passed. The figures are HSE06's, mostly for Si, Ge and GaN, and no gate oxide or silicon nitride was checked.", "levels": "Passed in HSE06 and DD-r²SCAN, and missed in the other two. 55 of 57 were found, and missed by 0.13 eV on average (10% of the gap), and by up to 0.67. DD-r²SCAN's missed by 0.13, HISS's by 0.18 and r²SCAN's by 0.28. Differences within a host missed by 0.14 eV, which is 90% of their mean size, though those over 0.2 eV had the right sign in 93% of pairs. The only three in oxides (Ga₂O₃ and ZnO) were all about 0.4 eV too shallow (34 to 71% of their depth). HSE06's gaps of GaN and AlN are 8% too narrow, and the other hybrids' 5 to 16% too wide. Oxides' gaps may be further off.", "relaxation_energies": "Missed. 20 were too large by 0.17 eV on average (53% of the measured mean), as an offset and not a factor, and the other hybrids' were larger still. In GaN about 0.07 eV of that comes from how the measured ones are defined. Changes within a host were good to 28%, and those over 0.1 eV had the right sign in 96% of pairs. Ten phonon energies were 37% too low, largely as they leave out the ions beyond the cell.", "light": "Missed. All 16 energies were too low, by 0.45 eV on average (17%; DD-r²SCAN's missed by 12% and HISS's by 11%) and by up to 1.3 in ZnO, though changes over 0.2 eV within a host all had the right sign. Ten widths in GaN were within 11% on average, but their order was unreliable.", "cross_sections": "Missed badly. 30 of 44 got a value. The 16 that release under three times their relaxation energy were off by a median factor of 10, and by up to 10⁵. The other 14 were off by a median factor of about 6,000, and by up to 10¹⁰ or more, nearly all too low, as were all 7 at attractive centres.", "barriers": "Missed. The cross-sections' own had a value for only 11, which missed by 0.02 eV on average, or as much as their size. Of the 16 classical barriers on the curves, 8 were under 0.1 eV, and the rest were 0.12 to 2.3 eV. So a high barrier or a small cross-section here doesn't show that the real capture is slow."}, "known_error": "A random sample, of 69 levels of 25 defects, was repeated in HSE06 in a cell about twice as large, at one k-point. In gaps over 2 eV the levels moved by 0.3% of the gap on average, the relaxation energies by 1.5% of their mean and the barriers by 5% of theirs. In narrower gaps those were 1.3%, 7% and 27%, the last mostly in a few cases. Cross-sections typically moved under twofold, but at worst by over 10⁵ (in Ge). By the later, fuller set of those repeats, about one in nine distances between the minima, and one in seven Huang–Rhys factors, moved by 10% or more. Searching 26 crossings in all coordinates changed their barriers by about 20% of their mean, and lowered 5 by over 0.1 eV. In a small cell, VASP's HSE06 repeated 172 sums of the two relaxation energies to 0.3% of their mean in the wider gaps, and to 0.5% in the narrower. In one more it ended in another electronic state, and was 55% higher. A barrier that rests on an extended curve is rough. Searching 61 defects again, with three times the random moves, found a lower state at 7 of their 183 stable charges (4%).", "definitions": "Q is the mass-weighted distance along the straight line from the higher charge's minimum (x = 0) to the lower's (x = 1). A charge's relaxation energy is its energy at the other's structure above its own minimum. Its phonon energy is from the cell's curvature along Q about that minimum, and its Huang–Rhys factor counts the phonons in its relaxation. A barrier on the curves is the least classical energy at which the two states meet, with the carrier at its band's edge. Tunnelling or a crossing off the line can make a real activation energy far lower, and a repulsive centre's field adds to it. Marcus's is (released − λ)²/4λ, for the mean relaxation energy λ, where the two are within twofold. A capture is inverted if it releases more than the final charge's relaxation energy. Light's energies are vertical ones, between the level and that band's edge. They're given where they lie in the gap and both charges keep the carrier on the defect, and don't show that it glows. A width is at half height, for a Gaussian. It takes one vibration along the line for all those in the cell, and so is narrower than they would give wherever soft and stiff ones both take part. A cross-section is for direct capture by many phonons alone, into one final structure, and is the coefficient over √(3kT/m), with the density-of-states mass. It leaves out capture through excited or hydrogen-like states, other vibrations, Auger capture and light, so a real one can be far larger. The carrier is taken to be in its band, though many oxides trap holes by themselves. A host's atom between the sites, with an empty site beside it, has sometimes just swung aside by about 1 Å, with its bonds whole. A small v is a vacancy.", "notes_with_values_in_HSE06_unless_they_name_another_method": ["In this host HSE06 traps a hole with no defect, about 0.35 eV from its band's edge. So a defect binds one only by as much as its level is deeper than that.", "Some of these results are doubtful; see the notes after them."], "band_gap_eV": {"HSE06": 5.62, "DD-r²SCAN": 6.33, "HISS": 6.49, "r²SCAN": 4.47}, "level_above_valence_band_eV": {"HSE06": 0.93, "DD-r²SCAN": 1.29, "HISS": 1.38, "r²SCAN": 0.27}, "distance_between_the_minima_u½Å": {"HSE06": 4.73, "DD-r²SCAN": 4.66, "HISS": 4.57, "r²SCAN": 4.55}, "longest_move_of_an_atom_Å": {"HSE06": 0.72, "DD-r²SCAN": 0.7, "HISS": 0.66, "r²SCAN": 0.71}, "part_of_each_relaxation_energy_from_ions_beyond_the_cell_eV": 0.29, "states": [{"charge": 0, "net_spin_μB": 1, "structure_in_HSE06": "One Mg lies 0.43 Å from a 7-fold site of Hf, with 6 O at 1.99 to 2.27 Å. One La lies on a 7-fold site of Hf, with 8 O at 2.20 to 2.98 Å. Those two atoms are 3.97 Å apart. Of the host's other atoms, these have drawn together: O–O from 2.72 to 1.47 Å and O–Hf from 3.44 to 2.58 Å.", "relaxation_is_a_rough_one_from_an_extended_curve_in": "HSE06, DD-r²SCAN and r²SCAN", "relaxation_energy_eV": {"HSE06": 1.39, "DD-r²SCAN": 1.54, "HISS": 1.4, "r²SCAN": 1.11}, "phonon_energy_meV": {"HSE06": 27, "DD-r²SCAN": 28, "HISS": 29, "r²SCAN": 25}, "Huang_Rhys_factor": {"HSE06": 44.0, "DD-r²SCAN": 48.0, "HISS": 42.0, "r²SCAN": 36.0}}, {"charge": -1, "net_spin_μB": 0, "structure_in_HSE06": "One Mg lies 0.31 Å from a 7-fold site of Hf, with 7 O at 2.00 to 2.41 Å. One La lies on a 7-fold site of Hf, with 8 O at 2.20 to 3.02 Å. Those two atoms are 3.93 Å apart. Of the host's other atoms, these have drawn together: O–O from 2.72 to 1.46 Å.", "relaxation_energy_eV": {"HSE06": 1.9, "DD-r²SCAN": 1.91, "HISS": 1.99, "r²SCAN": 1.64}, "phonon_energy_meV": {"HSE06": 28, "DD-r²SCAN": 28, "HISS": 29, "r²SCAN": 27}, "Huang_Rhys_factor": {"HSE06": 61.0, "DD-r²SCAN": 61.0, "HISS": 61.0, "r²SCAN": 55.0}}], "electron_capture": {"reaction": "La_Hf–Mg_Hf(0) + e⁻ → La_Hf–Mg_Hf(-1)", "centre": "neutral", "energy_released_eV": {"HSE06": 4.69, "DD-r²SCAN": 5.04, "HISS": 5.11, "r²SCAN": 4.2}, "Marcus's_barrier_eV": {"HSE06": 1.41, "DD-r²SCAN": 1.6, "HISS": 1.73, "r²SCAN": 1.45}, "emitted_light_eV": {"HSE06": 2.79, "DD-r²SCAN": 3.14, "HISS": 3.13, "r²SCAN": 2.56}, "its_width_at_0_K_eV": {"HSE06": 0.59, "DD-r²SCAN": 0.59, "HISS": 0.6, "r²SCAN": 0.56}, "direct_multiphonon_cross_section_at_300_K_cm²": {"HSE06": "under 1e-24", "DD-r²SCAN": "under 1e-24", "HISS": "under 1e-24", "r²SCAN": "under 1e-24"}, "in_HSE06": {"coupling_eV_per_u½Å": 0.02, "coupling_taken_at": "La_Hf–Mg_Hf(0)", "Sommerfeld_factor_at_300_K": 1.0}}, "hole_capture": {"reaction": "La_Hf–Mg_Hf(-1) + h⁺ → La_Hf–Mg_Hf(0)", "centre": "attractive", "energy_released_eV": {"HSE06": 0.93, "DD-r²SCAN": 1.29, "HISS": 1.38, "r²SCAN": 0.27}, "barrier_rests_on_an_extended_curve_in": "HSE06, DD-r²SCAN, HISS and r²SCAN", "barrier_on_the_curves_eV": {"HSE06": 0.06, "DD-r²SCAN": 0.01, "HISS": 0.01}, "Marcus's_barrier_eV": {"HSE06": 0.08, "DD-r²SCAN": 0.03, "HISS": 0.01, "r²SCAN": 0.22}, "absorbed_light_that_frees_the_carrier_eV": {"HSE06": 2.83, "DD-r²SCAN": 3.19, "HISS": 3.37, "r²SCAN": 1.91}, "doubts_on_the_cross_section": "A value over 1.7e-14 cm² passes what s-wave scattering allows at 300 K, so it only shows that the capture is very fast.", "direct_multiphonon_cross_section_at_300_K_cm²": {"HSE06": 1.1e-13, "DD-r²SCAN": 4.5e-13, "HISS": 4.6e-13, "r²SCAN": 4e-16}, "its_range_among_the_hybrids_in_decades": 0.6, "in_HSE06": {"coupling_eV_per_u½Å": 0.035, "coupling_taken_at": "La_Hf–Mg_Hf(0)", "Sommerfeld_factor_at_300_K": 9.0, "coefficient_at_300_K_cm³_per_s": 8.4e-07, "cross_section_cm²": {"150 K": 1.2e-13, "450 K": 1e-13}, "its_activation_energy_near_300_K_eV": 0.0}}, "agreement_between_methods": {"the_level_lies": {"in the gap's lower half": "HSE06, DD-r²SCAN, HISS and r²SCAN"}, "the_lower_barrier_on_the_curves_is": {"the hole's": "HSE06, DD-r²SCAN, HISS and r²SCAN"}, "the_electron's_capture_is": {"inverted": "HSE06, DD-r²SCAN, HISS and r²SCAN"}, "the_hole's_capture_is": {"not inverted": "HSE06, DD-r²SCAN, HISS and r²SCAN"}, "range_of_λ_among_the_hybrids_as_percent_of_its_mean": 5}, "atoms_in_HSE06": {"orbital_that_takes_the_carrier": "By Löwdin's projections at x = 0.43 and one k-point, which can make like atoms differ, it has 49% on O13 (mostly p) and 31% on O16 (mostly p), and 5% on the half of the atoms that is furthest from the defect.", "bonds_and_near_distances_that_change_most_Å_from_0_to_-1": ["O13–Mg1 3.091 → 2.217", "O13–Hf1 2.577 → 3.353", "O13–O16 2.15 → 2.74", "O5–Mg1 2.104 → 2.408", "O15–Zr1 2.124 → 2.289", "O3–Mg1 2.022 → 2.145", "Zr1–O13 2.104 → 1.991"], "columns": "atom | place at x = 0, in Å from the defect's middle | move to x = 1, in Å | moments at x = 0 and 1, in μB | Bader charges likewise", "nearest_atoms": ["Mg1 | 1.29 1.51 -0.06 | 0.11 -0.18 0.25 | 0.00 0.00 | 1.76 1.76", "La1 | -1.29 -1.51 0.06 | 0.00 -0.01 -0.01 | 0.00 0.00 | 2.19 2.18", "O1 | -0.06 2.11 1.27 | -0.01 0.00 0.02 | 0.00 0.00 | -1.43 -1.43", "O2 | 1.32 -0.39 -0.72 | 0.02 -0.01 -0.09 | 0.00 0.00 | -0.79 -0.78", "O3 | 2.50 2.50 -1.34 | -0.01 -0.06 0.06 | 0.00 0.00 | -1.44 -1.43", "O4 | 2.62 2.37 1.25 | 0.02 0.13 0.06 | 0.01 0.00 | -1.43 -1.43", "O5 | -0.26 2.16 -1.32 | -0.02 0.00 0.01 | 0.00 0.00 | -1.42 -1.39", "O6 | -2.17 0.32 -0.80 | -0.01 -0.01 -0.01 | 0.00 0.00 | -1.36 -1.36", "O7 | 2.77 -0.10 -0.69 | 0.03 -0.04 -0.10 | 0.00 0.00 | -0.80 -0.80", "O8 | -2.73 -2.72 1.36 | 0.01 -0.01 0.00 | 0.00 0.00 | -1.37 -1.37", "O9 | -0.54 -0.53 2.06 | -0.12 -0.05 0.04 | 0.03 0.00 | -1.34 -1.35", "O10 | -0.04 -2.98 -1.32 | -0.01 -0.01 -0.01 | 0.00 0.00 | -1.40 -1.40", "O11 | 0.02 -3.08 1.38 | 0.05 0.05 -0.01 | 0.00 0.00 | -1.38 -1.38", "O12 | -2.93 -2.71 -1.31 | -0.01 -0.01 0.00 | 0.00 0.00 | -1.37 -1.38", "O13 | 1.90 0.18 2.67 | 0.04 -0.10 -0.72 | 0.58 0.00 | -0.98 -1.37", "Zr1 | 0.99 -1.72 2.71 | 0.08 0.14 -0.08 | 0.01 0.00 | 2.72 2.71", "O14 | 4.48 -0.58 1.76 | 0.06 -0.03 0.01 | 0.00 0.00 | -1.38 -1.38", "O15 | -0.23 -3.00 3.87 | 0.00 0.01 -0.01 | 0.00 0.00 | -1.38 -1.39", "O16 | 3.16 0.09 4.40 | -0.03 -0.01 0.02 | 0.34 0.00 | -1.17 -1.38", "Hf1 | 1.37 1.07 5.03 | 0.01 0.01 0.07 | 0.00 0.00 | 2.79 2.77"]}, "curves_in_HSE06": {"columns": "x | Q in u½Å | the cell's energy in eV above its own minimum, of La_Hf–Mg_Hf(0) | of La_Hf–Mg_Hf(-1). Brackets mark a point that the curve leaves out, as one charge's electrons are changing their state there or before it, and a dash one that wasn't obtained.", "points": ["-0.87 | -4.14 | 2.665 | (6.978)", "-0.69 | -3.28 | 1.457 | 5.332", "-0.50 | -2.35 | 0.649 | 3.929", "-0.28 | -1.33 | 0.182 | 2.747", "0.00 | 0.00 | 0.000 | 1.610", "0.14 | 0.68 | 0.038 | 1.170", "0.29 | 1.35 | 0.140 | 0.811", "0.43 | 2.03 | 0.289 | 0.523", "0.57 | 2.70 | 0.464 | 0.302", "0.71 | 3.38 | 0.641 | 0.140", "0.86 | 4.06 | (0.779) | 0.037", "1.00 | 4.73 | (0.854) | 0.000", "1.28 | 6.07 | (1.067) | 0.199", "1.47 | 6.96 | – | 0.666", "1.64 | 7.75 | – | 1.464", "1.79 | 8.47 | – | 2.664"]}, "host_crystal": {"primitive_cell_Å": ["0.0000 5.0511 0.0000", "-0.0077 0.0000 5.0781", "5.2654 0.0000 -0.0080"], "supercell_matrix": [[-2, 1, -1], [1, -2, -1], [-1, -2, 1]], "nearest_image_Å": 12.5, "means_over_directions_in_r²SCAN": {"optical_permittivity": 4.88, "static_permittivity": 23.6, "mean_longitudinal_optical_phonon_meV": 83}, "masses_of_one_band_and_valley_in_HSE06": {"electron": {"density_of_states": 1.8, "harmonic_mean": 1.8}, "hole": {"density_of_states": 2.5, "harmonic_mean": 1.7}}}, "notes_on_the_results": {"notes_with_values_in_HSE06_unless_they_name_another_method": ["The search for starts, in HSE06 or r²SCAN, met a state well under its own lowest La_Hf–Mg_Hf(0), at this charge or another, in which the host had rearranged further or another defect had formed. That state wasn't taken as a start.", "In HSE06, DD-r²SCAN and HISS the carrier changes its orbital on the defect between the minima. The curves keep to one orbital, so barriers beyond that change are less sure.", "In HSE06, DD-r²SCAN, HISS and r²SCAN an atom moves by over 0.6 Å, so one straight vibration describes the change only roughly."]}, "run_times": ["HSE06 relaxation and search for lower electronic states in our DFT code, 3 runs (144 atoms): 29 to 32 s each on one H100.", "HSE06 in our DFT code: both charges' relaxations, the points of both curves, and the searches for lower electronic states (144 atoms): 273 s on one H100.", "HSE06 relaxation of the perfect supercell, and band edges in the primitive cell, in our DFT code (144 atoms): 24 s on one H200.", "HSE06 electron–phonon couplings with the band edges in our DFT code (144 atoms): 153 s on one H100.", "DD-r²SCAN in our DFT code: both charges' relaxations, the points of both curves, and the searches for lower electronic states (144 atoms): 330 s on one H100.", "DD-r²SCAN relaxation of the perfect supercell, and band edges in the primitive cell, in our DFT code (144 atoms): 24 s on one H200.", "HISS in our DFT code: both charges' relaxations, the points of both curves, and the searches for lower electronic states (144 atoms): 322 s on one H100.", "HISS relaxation of the perfect supercell, and band edges in the primitive cell, in our DFT code (144 atoms): 34 s on one H200.", "r²SCAN in our DFT code: both charges' relaxations, the points of both curves, and the searches for lower electronic states (144 atoms): 1,156 s on 32 vCPUs (Intel Xeon 6975P-C).", "r²SCAN relaxation of the perfect supercell, and band edges in the primitive cell, in our DFT code (144 atoms): 17 s on 32 vCPUs (AMD EPYC)."]}